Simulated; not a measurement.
{"formula": "C6H4BrNO3", "space_group": "P2_1/c", "property": "Bader charges", "method": {"name": "r²SCAN+rVV10, with Bader's analysis of the density", "program": "our DFT code", "known_error": "In our tests on over 100 crystals, our DFT code's and VASP's mean charges of an element differed by 0.01 e in the median, and by about 0.3 e at most, in perchlorates, where our DFT code's match a calculation with all the electrons."}, "notes": ["Sites are numbered by element in the order of the structure's list, and are given only where an element's atoms differ by 0.05 e or more.", "A Bader charge is not an oxidation state: in a salt it's usually smaller, and in an alloy it also counts how the atoms share the space.", "Our own script averages the atoms' charges, and gives any maximum of the density on a bond between two like atoms of a non-metal or metalloid to those atoms."], "caution": "The crystal's structure or ground state is in some doubt; see the notes after the results.", "values": {"mean_charges_e": {"C": 0.21, "H": 0.15, "O": -0.74, "N": 0.25, "Br": 0.08}, "charges_of_unlike_sites_e": {"C1": 0.45, "C2": 0.06, "C3": 0.0, "C4": 0.4, "C5": 0.04, "C6": 0.33, "O1": -1.14, "O2": -0.54, "O3": -0.54}, "mean_basin_volumes_Å3": {"C": 10.6, "H": 5.7, "O": 15.8, "N": 7.0, "Br": 32.6}}, "structure": {"cell": {"a": 7.003, "b": 10.728, "c": 9.633, "beta": 106.72}, "sites": [["C", "4e", 0.0532, 0.103, 0.2247], ["C", "4e", 0.0631, 0.512, 0.7883], ["C", "4e", 0.1967, 0.0019, 0.4279], ["C", "4e", 0.2597, 0.1243, 0.4413], ["C", "4e", 0.3849, 0.1887, 0.5593], ["C", "4e", 0.4257, 0.188, 0.063], ["H", "4e", 0.018, 0.094, 0.7597], ["H", "4e", 0.2425, 0.5676, 1.0122], ["H", "4e", 0.3742, 0.1214, 0.9763], ["H", "4e", 0.4473, 0.1329, 0.6556], ["O", "4e", 0.1698, 0.1872, 0.3137], ["O", "4e", 0.3712, 0.7007, 0.2021], ["O", "4e", 0.435, 0.5192, 0.3059], ["N", "4e", 0.4539, 0.6345, 0.3079], ["Br", "4e", 0.0926, 0.6592, 0.4555]], "relaxed_in": "r²SCAN+rVV10", "starting_structure": "a measured one from the Crystallography Open Database"}, "ground_state": {"method": "r²SCAN+rVV10", "program": "our DFT code", "energy_above_hull_meV_per_atom": 561, "magnetic_order": "none"}, "notes_on_the_results": {"notes": ["The remaining notes are on the crystal's structure and ground state.", "Its volume ends 8% smaller than in the measured structure from which it began. The calculation leaves out thermal and zero-point expansion.", "In our tests on crystals of molecules, so narrow a gap in r²SCAN+rVV10 was typically 25 to 40% narrower than HSE06's, which may itself be too narrow."]}, "run_times": {"this_property": ["Our DFT code, r²SCAN+rVV10 single point with Bader charges (60 atoms, 60 k-points): 56 s on 16 vCPUs (Intel Xeon)."]}}